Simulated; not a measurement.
{"step": "Zn(C2H5)(hfac)* → Zn(hfac)* + C2H5*", "abbreviations": {"hfac": "hexafluoroacetylacetonate, C5HO2F6"}, "face": "Cu(111)", "about": "Part of a network of reactions for the thermal atomic layer deposition of Cu on itself. The slab was cut from the crystal at rev-vdW-DF2's lattice (a = 3.608 Å), and is 6.2 Å thick, with its lowest 50% of atoms held. In rev-vdW-DF2's tests of this slab with Cl, CO and an adatom, a finer k-mesh than the energies' moved an energy of adsorption by up to 0.02 eV (1.4%), a wider cell (where the site was the same) by 0.03 eV (2.2%), and more held layers by 0.04 eV (3.0%), where the percentages are of those energies' mean size.", "method": "Plane-wave PAW DFT in our DFT code. rev-vdW-DF2 made the structures and vibrations, from starts that learned potentials proposed, and r²SCAN+rVV10, optB88-vdW and RPBE are single points on those structures. optB88-vdW is close kin to rev-vdW-DF2, so their agreement shows little, and RPBE has no dispersion, so it binds large fragments too weakly. A star marks what is adsorbed. Each fragment is alone in its cell on a clean face, where a film that grows is crowded and rough. Energies are electronic, with no zero-point energy unless they say so. The slab is Cu100, with its lowest 50 atoms held, in a cell of 1.41 nm² by 25 Å, with a dipole correction. Its k-mesh is 2×2 shifted for structures and 3×3 shifted for energies, which are extrapolated from a Gaussian smearing of 0.2 eV. Each energy had a search for lower electronic states. rev-vdW-DF2's also tested for a magnet, and the other methods have spin only where it found one. Wavenumbers are with the slab held still, so by the reduced mass the stretch of a bond to one of its atoms is too low, by up to about half where that atom is much the lighter. Reactants and products are each at their lowest found, and apart, from runs that aren't among those timed here. Free molecules and solids were relaxed in rev-vdW-DF2 too, in cells and meshes of their own, and each method has one cutoff for them and the slab. Atoms count as bonded within 1.22 times the sum of their covalent radii plus 0.1 Å, and hollows of different stacking aren't told apart.", "search": "The learned potential PET-MAD began 18 scans and 40 guesses with the bonds half made, and refined the lowest, which it also tried at 24 other places. Another learned potential climbed from 32 copies of the lowest tops. DFT tried 3 of the lowest paths, and a lower one may exist. Moves between sites and conformers are taken to be faster than the step. One calculator jumped between all these structures, which is the likely cause of any warning on its trajectory's energy.", "known_errors": ["Against 15 barriers of small molecules on Ru, Rh, Ir and NiAl, derived from measurements (three are those of functionals that match molecular beams, one of them RPBE), the mean absolute error was 0.41 eV (46% of the mean size) in rev-vdW-DF2, 0.50 (55%) in r²SCAN+rVV10, 0.35 (39%) in optB88-vdW and 0.16 (18%) in RPBE. On average rev-vdW-DF2 put the 7 from the gas 0.56 eV (77%) too low, the 5 splittings on the surface 0.29 eV (31%) too low and the 3 recombinations 0.28 eV (22%) too high. In rev-vdW-DF2, 29 differences between them of over 0.2 eV (0.87 on average) were 58% off, and 86% had the right sign. So rev-vdW-DF2 missed our pass mark (0.2 eV and 25%, with differences under 50% off and 85% right in sign). RPBE met it. Trends between faces are barely tested. No measured case had a halogen, a precursor or a large ligand, or was on Mo or a silicide.", "In all 26 whole reactions that were checked against tabulated enthalpies (of metal halides, carbonyls and RuO₄), all four methods put the way from the gaseous precursor to the film too far uphill, by a mean 1.6 to 1.9 eV a molecule (47% to 57% of the mean size). Their spread doesn't show this error, and how it's shared among the steps is unknown.", "A random 162 steps were searched again on PET-MAD alone, about three times as hard and from another seed. In rev-vdW-DF2 its top was over 0.1 eV lower (about 14% of a typical barrier) in 24, and that much higher in 11. Only 10 of the lower ones were converged saddles that lead to the products, and those were at most 0.5 eV lower.", "As a test of the program alone, VASP made r²SCAN+rVV10 single points on the same structures for 1099 steps of smaller fragments without spin. Its barriers differed from our DFT code's by a mean 0.004 eV (0.6% of their mean size), and by at most 0.03."], "outcome": "The top is a saddle that was converged on DFT's forces, with a negative curvature along its mode. DFT relaxations from its two sides gave the structures before and after it. Those could stop at 0.05 eV/Å, so either may be a shelf and no true minimum.", "top_above_the_reactants_eV": {"rev-vdW-DF2": 0.22, "r²SCAN+rVV10": 0.22, "optB88-vdW": 0.31, "RPBE": -0.05, "range": "0.36 eV, 180% of their mean size (0.09 eV without RPBE)"}, "top_above_the_free_molecule_eV": {"rev-vdW-DF2": -0.91, "r²SCAN+rVV10": -1.38, "optB88-vdW": -1.07, "RPBE": 0.4, "range": "1.78 eV, 189% of their mean size (0.47 eV without RPBE)", "signs": "differ, but only by RPBE's"}, "reaction_energy_eV": {"rev-vdW-DF2": 0.05, "r²SCAN+rVV10": 0.02, "optB88-vdW": 0.21, "RPBE": -0.39, "range": "0.60 eV, 358% of their mean size (0.19 eV without RPBE)", "signs": "differ, but only by RPBE's"}, "rates": {"about": "By transition-state theory, at kT/h over the highest in free energy of the top and the two sides, with no tunnelling, diffusion or count of equivalent paths. Where two fragments meet, a constant is per site, and is to be multiplied by both coverages. The adsorbate's atoms vibrate harmonically on a rigid slab, with imaginary modes and those under 50 cm⁻¹ raised to that, which understates the entropy of what is loosely bound.", "°C": [200, 300, 400], "forward": {"rev-vdW-DF2_zero_point_change_to_the_top_eV": 0.0, "rev-vdW-DF2_prefactor_over_the_top_at_300_°C_per_s": "6.9e+11", "log10_rate_constant_per_s": {"rev-vdW-DF2": [9.5, 9.9, 10.2], "r²SCAN+rVV10": [9.5, 9.9, 10.2], "optB88-vdW": [8.6, 9.1, 9.5], "RPBE": [12.3, 12.2, 12.2], "range": [3.7, 3.1, 2.7], "range_without_RPBE": [0.9, 0.8, 0.7]}}, "backward": {"rev-vdW-DF2_zero_point_change_to_the_top_eV": 0.0, "rev-vdW-DF2_prefactor_over_the_top_at_300_°C_per_s": "1.1e+12", "log10_rate_constant_per_s": {"rev-vdW-DF2": [10.2, 10.6, 10.8], "r²SCAN+rVV10": [9.9, 10.3, 10.6], "optB88-vdW": [11.1, 11.2, 11.4], "RPBE": [8.4, 9.0, 9.5], "range": [2.7, 2.2, 1.9], "range_without_RPBE": [1.2, 0.9, 0.8]}}, "from_the_gas": {"about": "Of an ideal gas that is trapped at every collision, and then either leaves or takes this step, on 15 sites a nm².", "collisions_per_site_and_s_at_10_Pa": [4700.0, 4200.0, 3900.0], "log10_chance_per_collision": {"rev-vdW-DF2": [0.0, 0.0, -0.1], "r²SCAN+rVV10": [0.0, 0.0, 0.0], "optB88-vdW": [0.0, 0.0, 0.0], "RPBE": [-10.8, -9.9, -9.3], "range": [10.8, 9.9, 9.3], "range_without_RPBE": [0.0, 0.0, 0.1]}}}, "in_rev-vdW-DF2": {"apart": {"Zn(C2H5)(hfac)*": "Zn to 3 Cu", "Zn(hfac)*": "Zn to 3 Cu", "C2H5*": "C to 2 Cu"}, "along_the_path": {"before": {"eV_against_the_top_on_the_structures_mesh": -0.22, "parting_Zn1–C2_Å": 2.02, "bonded": "Zn to 3 Cu"}, "top": {"eV_against_the_top_on_the_structures_mesh": 0.0, "parting_Zn1–C2_Å": 2.7, "bonded": "Zn to 3 Cu; C to 1 Cu"}, "after": {"eV_against_the_top_on_the_structures_mesh": -0.3, "parting_Zn1–C2_Å": 4.55, "bonded": "Zn to 3 Cu; C to 3 Cu"}}, "at_the_top": {"bonds_to_the_slab_Å": {"Zn1–Cu(s)": [2.42, 2.42, 2.58], "C2–Cu(s)": [2.08]}, "own_bonds_Å": {"C2–C5": 1.53, "Zn1–O9": 2.01, "O9–C10": 1.27, "C10–C11": 1.4, "C11–C13": 1.4, "Zn1–O14": 2.0, "C13–O14": 1.27, "C13–C15": 1.54, "C15–F16": 1.35, "C15–F17": 1.35, "C15–F18": 1.35, "C10–C19": 1.54, "C19–F20": 1.35, "C19–F21": 1.35, "C19–F22": 1.35}, "bader_charge_e": -0.17, "bader_charges_e": {"Zn1": 0.8, "C2": -0.22, "C5": 0.03, "O9": -1.12, "C10": 0.83, "C11": -0.03, "C13": 0.83, "O14": -1.12, "C15": 1.76, "F16": -0.63, "F17": -0.62, "F18": -0.62, "C19": 1.76, "F20": -0.63, "F21": -0.63, "F22": -0.62}, "work_function_eV": {"clean": 5.04, "with_it": 5.01}, "d_band_centre_of_the_bonded_atoms_when_clean_eV": -2.45, "largest_move_of_a_slab_atom_Å": 0.35, "wavenumbers_cm-1": "70i 11 14 17 24 28 34 50 68 83 89 95 111 123 137 166 186 210 230 244 246 260 302 338 348 367 457 484 489 503 545 561 564 646 713 714 753 787 811 854 923 929 977 1066 1085 1090 1108 1121 1126 1144 1177 1207 1287 1356 1400 1414 1428 1444 1524 1590 2883 2891 2896 2938 2992 3160", "structure_Å": "Zn1 0.00 0.00 1.96; C2 0.25 -2.66 2.32; H3 0.78 -1.92 2.95; H4 0.97 -3.50 2.26; C5 -1.05 -3.12 2.98; H6 -1.82 -2.33 3.00; H7 -0.87 -3.43 4.02; H8 -1.49 -3.98 2.45; O9 1.34 0.76 3.25; C10 0.99 1.61 4.12; C11 -0.30 1.90 4.58; H12 -0.43 2.68 5.33; C13 -1.42 1.19 4.15; O14 -1.48 0.26 3.28; C15 -2.80 1.52 4.77; F16 -2.73 2.45 5.75; F17 -3.62 2.00 3.81; F18 -3.37 0.41 5.28; C19 2.18 2.41 4.69; F20 1.82 3.30 5.64; F21 2.79 3.11 3.69; F22 3.10 1.58 5.23; Cu(s) 1.30 0.21 -0.08; Cu(s) -1.31 0.21 -0.07; Cu(s) 0.02 -2.02 0.35"}}, "notes": ["Whatever has over nine atoms other than H is in a wider cell than the rest. Each energy is taken against its own cell's clean slab.", "In RPBE the reactant lies above the free molecule at this structure, so that method's rates here mean little.", "No barrier was sought between the gas and its adsorbed state.", "In RPBE the top lies below the reactants or the products, so the barrier is only the rise to the higher of those."], "run_times": ["a search for a fragment's poses with the learned potential PET-MAD (122 atoms): 1,342 s on 16 vCPUs (Intel Xeon).", "a search for a step's saddles with the learned potential PET-MAD (122 atoms): 2,874 s on 16 vCPUs (Intel Xeon).", "rev-vdW-DF2 search for a saddle and its ends in our DFT code, with the learned potential PET-MAD choosing the steps, 2 runs (122 atoms): 1,192 to 9,351 s each on 16 vCPUs (AMD EPYC, Intel Xeon).", "rev-vdW-DF2 relaxation of a slab in our DFT code (100 atoms): 52 s on 16 vCPUs (AMD EPYC).", "rev-vdW-DF2 single point on a slab in our DFT code, with a search for lower electronic states, 3 runs (100 to 122 atoms): 39 to 930 s each on 16 vCPUs (AMD EPYC, Intel Xeon).", "r²SCAN+rVV10 single point on a slab in our DFT code, with a search for lower electronic states, 2 runs (100 to 122 atoms): 264 to 1,036 s each on 16 vCPUs (AMD EPYC, Intel Xeon).", "optB88-vdW single point on a slab in our DFT code, with a search for lower electronic states, 2 runs (100 to 122 atoms): 100 to 194 s each on 16 vCPUs (AMD EPYC, Intel Xeon).", "RPBE single point on a slab in our DFT code, with a search for lower electronic states, 2 runs (100 to 122 atoms): 118 to 175 s each on 16 vCPUs (Intel Xeon).", "searches for saddles and their ends with a learned potential, and not DFT (122 atoms): 44 s on one shared H100.", "rev-vdW-DF2 force constants of an adsorbate by finite differences in our DFT code, 4 runs (122 atoms): 1,141 to 3,622 s each on 16 vCPUs (AMD EPYC, Intel Xeon)."]}